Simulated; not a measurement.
{"subject": "A step of wet etching: the Si–Br bond of Si(SiH₃)₃–Br, attacked in water by OH⁻, with no further water molecules", "context": "The cluster is a free molecule that stands for one site of silicon after a halogen's etch, with no lattice to hold it. The etchant is met in TMAH, KOH and ammonia baths. Clusters and etchants are crossed systematically, so this needn't be a workable etch, and one step's rate isn't a film's etch rate.", "cluster_smiles": "[SiH3][Si:1]([SiH3])([SiH3])[Br:2]", "etchant_smiles": "[OH-:3]", "numbered_atoms": "1 is the centre, 2 leaves it, and 3 or an atom like it attacks. Protons on N, O, S and halogens are free to move, so the names are of the starting forms.", "total_charge": -1, "method": {"search": "A learned potential (OrbMol-v2), with a correction for the solvent that we fitted to DFT, searched at random for the complexes, intermediates and saddles, with protons passing directly or by way of the other molecules. It kept only paths on which the named etchant breaks the named bond, though a water may bind the centre too, and which leave the cluster's other bonds whole. So an attack by another of the molecules, on another bond or on a capping group may be faster. Most of that search ran on a quicker network that we taught to copy the potential, which then refined the lowest. All structures are closed shells, so no path by way of radicals, or of the solid's own electrons and holes, was searched.", "structures_and_vibrations": "B3LYP-D4 in PySCF, in a C-PCM continuum of water with SMD's radii (but at least 2 Å for metals), then converged the lowest candidates, followed each saddle downhill to both its ends by relaxations in short steps, and gave the vibrations, by differences of its forces. Its basis is def2-SVP on H to F, and def2-TZVP on heavier atoms without the main groups' f functions, with diffuse functions on N, chalcogens and halogens. Every structure, vibration and energy here is from DFT or beyond. ", "energies": "Final energies are single points by PySCF, in the def2-TZVPD basis with density fitting, in SMD's continuum of water at 25 °C, with SMD18's radii for Br and I and at least 2 Å for each metal. Elements past Kr have def2's scalar-relativistic core potentials, and there is no other relativity, no spin–orbit coupling and no counterpoise correction. The second continuum is C-PCM, with 1.2 times the van der Waals radii (1.32 Å for H, and at least 2.4 Å for metals) and no surface tensions. The values in a vacuum are on the same structures. There most ions with two or more negative charges don't bind their last electrons, which only the basis holds in. CCSD(T) is a composite estimate of its basis limit in a vacuum, with ωB97M-V's solvation energy added: Hartree–Fock in quadruple zeta, MP2's correlation extrapolated from triple and quadruple zeta (both by PySCF), and Psi4's DLPNO-CCSD(T) less its local MP2 in triple zeta, with its normal cut-offs, but for a tight one on pairs and looser ones on triples. The bases are jun-cc-pV(n+d)Z for H, B to F and Al to Cl, cc-pwCVnZ for the d block, and aug-cc-pwCVnZ less its highest diffuse shell for the heavier p block, with core potentials from Cu on. The d block's outer cores and the heavier p block's d shells are correlated, and other cores are frozen. On 14 small reactions of ours, the local approximation was 0.014 eV (0.6% of their mean size) from canonical CCSD(T) on average, and at most 0.04 eV (3%), and bound every complex a little too weakly.", "charges_and_bond_orders": "Charges, Wiberg's bond orders (both in intrinsic atomic orbitals) and frontier levels are ωB97M-V's in SMD. Atoms are numbered by their lines in that point's own structure, and angles are in degrees.", "free_energies": "A free energy adds to each method's energy the zero-point and thermal terms of a rigid rotor and harmonic oscillator, with Grimme's free-rotor entropy for soft modes, at 1 mol/L. Each state is the lowest arrangement that was found for it, with no symmetry number or entropy of conformers, so values are for one bond. Changes of conformer and of hydrogen bonds, the moves of protons away from an intermediate's centre or within the reactants' and products' complexes, and a metal's uptake of water are all taken to be fast.", "barriers_and_rates": "The barrier is the largest rise in free energy along the path, from the separate reactants, their complex, or any intermediate that is reached before that rise's top. B3LYP-D4, with estimated thermal terms, judges which minima off the path are so reached. But where such a minimum seemed deep enough to raise the barrier, and its way in lay within about 30 kJ/mol of that top, ωB97M-V at 25 °C settles it for all methods. Every method's barrier is along the path that is lowest by ωB97M-V, which needn't be its own lowest. Rates are Eyring's, with no tunnelling or recrossing. The continuum is that of pure water at 25 °C at every temperature, which is a rough stand-in for a hot or concentrated bath, and its own entropy is counted in the energy. Bringing molecules together costs a gas's entropy here, so a barrier from the separate reactants probably grows too fast with temperature, by roughly 15 kJ/mol in 100 K, and these rates give no reliable activation energy."}, "known_errors": "These calculations missed their check against measurements, in every method. On 31 measured rates of molecules in water, ωB97M-V's barriers are 13 kJ/mol (17%) off on average, which is over a hundredfold in rate. It orders 49 of 53 clearly different pairs of molecules' rates rightly, but its differences are about as far off as the measured ones are large. Against 19 etch rates of Si, Ge and their compounds, each taken as one site's barrier, it's 27 kJ/mol (30%) off, and orders only 16 of 21 clear pairs rightly, so it doesn't predict selectivities. Its 22 activation energies are 30 kJ/mol (51%) too low on average. No molecule tested an oxidation, fluoride's attack on Si, or any bond of Si or Ge but Si–O, and nothing tested HfO₂, ZrO₂, a low-k film or any III–V compound but AlN. The continuum alone hydrates a small ion too weakly, so with few waters the separate reactants lie too high, by tens of kJ/mol where there are none, and the levels above them are too low. The barrier can still be much higher, with so little water to carry a proton or hydrate the group that leaves. Water's own path also runs in such a bath, so a barrier above water's doesn't mean that this etchant slows the step. In our own tests, three new searches in place of the one, with an earlier and less thorough way of following them up, moved 102 barriers by 4 kJ/mol (6%) on average, 13 of them by over 10, and by at most 26. Converging and vibrating the structures again in a triple-zeta basis on every atom moved 21 smaller cases' barriers by 1.2 kJ/mol (1.4%) on average, and by at most 4. The forces leave out the grid's response. Adding it, on a finer grid, moved 34 structures' free energies by 0.3 kJ/mol on average (0.4% of a typical barrier), and by at most 3.", "separate_reactants": {"about": "The zero of every level is the cluster alone at 1 mol/L, and the etchant together with its waters at 1 mol/L, each in the continuum.", "cluster": {"centre": "Si2", "centre's_charge": 0.14, "centre's_neighbours": [{"atoms": "Si2–Br5", "group": "Br, which leaves", "length_ang": 2.303, "bond_order": 0.86, "charge": -0.32, "hydrogen_bonds_accepted": 0}, {"atoms": "Si2–Si1", "group": "SiH₃", "length_ang": 2.346, "bond_order": 0.97, "charge": 0.42, "angle_from_the_leaving_atom": 106}, {"atoms": "Si2–Si3", "group": "SiH₃", "length_ang": 2.346, "bond_order": 0.97, "charge": 0.42, "angle_from_the_leaving_atom": 106}, {"atoms": "Si2–Si4", "group": "SiH₃", "length_ang": 2.346, "bond_order": 0.97, "charge": 0.42, "angle_from_the_leaving_atom": 106}], "highest_filled_eV": -9.547, "lowest_empty_eV": 0.407}, "etchant_with_its_waters": {"molecules": "OH⁻", "highest_filled_eV": -9.125}}, "mechanism": "direct: no adduct of the new group was found to lie on the path", "lowest_path_found": [{"point": "the reactants' complex", "molecules": "Si₄H₉Br + OH⁻", "free_energy_at_25_C_kJ_per_mol": {"ωB97M-V": 17.0, "PBE0-D3(BJ)": 18.2, "r²SCAN-D4": 15.4, "LC-ωPBE-D3(BJ)": 19.3, "CCSD(T)": 18.2, "ωB97M-V in C-PCM": 20.3}, "energy_without_thermal_terms_by_ωB97M-V_kJ_per_mol": -8.9, "centre": "Si2", "centre's_charge": 0.14, "centre's_neighbours": [{"atoms": "Si2–Br5", "group": "Br, which leaves", "length_ang": 2.307, "bond_order": 0.85, "charge": -0.33, "hydrogen_bonds_accepted": 0}, {"atoms": "Si2–Si1", "group": "SiH₃", "length_ang": 2.346, "bond_order": 0.97, "charge": 0.42, "angle_from_the_leaving_atom": 105}, {"atoms": "Si2–Si3", "group": "SiH₃", "length_ang": 2.345, "bond_order": 0.97, "charge": 0.42, "angle_from_the_leaving_atom": 105}, {"atoms": "Si2–Si4", "group": "SiH₃", "length_ang": 2.346, "bond_order": 0.97, "charge": 0.42, "angle_from_the_leaving_atom": 105}], "imaginary_modes_counted_as_real_per_cm": ["18i"]}, {"point": "held point 1", "what": "No lower saddle was found for this part, in which Si2–O6 forms and Si2–Br5 breaks. In its place this is the structure relaxed with Si2–O6 held apart, from which DFT falls to the bonded side when it's let go.", "force_left_on_that_bond_eV_per_ang": 0.01, "free_energy_at_25_C_kJ_per_mol": {"ωB97M-V": 19.0, "PBE0-D3(BJ)": 21.7, "r²SCAN-D4": 17.3, "LC-ωPBE-D3(BJ)": 23.1, "CCSD(T)": 20.9, "ωB97M-V in C-PCM": 21.5}, "energy_without_thermal_terms_by_ωB97M-V_kJ_per_mol": -10.3, "centre": "Si2", "centre's_charge": 0.14, "centre's_neighbours": [{"atoms": "Si2–Br5", "group": "Br, which leaves", "length_ang": 2.317, "bond_order": 0.84, "charge": -0.34, "hydrogen_bonds_accepted": 0}, {"atoms": "Si2–Si1", "group": "SiH₃", "length_ang": 2.345, "bond_order": 0.98, "charge": 0.42, "angle_from_the_leaving_atom": 103}, {"atoms": "Si2–Si3", "group": "SiH₃", "length_ang": 2.356, "bond_order": 0.97, "charge": 0.43, "angle_from_the_leaving_atom": 106}, {"atoms": "Si2–Si4", "group": "SiH₃", "length_ang": 2.346, "bond_order": 0.98, "charge": 0.43, "angle_from_the_leaving_atom": 103}, {"atoms": "Si2–O6", "group": "OH", "length_ang": 3.77, "bond_order": 0, "charge": -1.3, "hydrogen_bonds_accepted": 0, "angle_from_the_leaving_atom": 173}]}, {"point": "the products' complex", "molecules": "Si₄H₁₀O + Br⁻", "free_energy_at_25_C_kJ_per_mol": {"ωB97M-V": -137.1, "PBE0-D3(BJ)": -134.0, "r²SCAN-D4": -142.2, "LC-ωPBE-D3(BJ)": -129.8, "CCSD(T)": -133.0, "ωB97M-V in C-PCM": -186.0}, "energy_without_thermal_terms_by_ωB97M-V_kJ_per_mol": -175.8, "centre": "Si2", "centre's_charge": 0.52, "centre's_neighbours": [{"atoms": "Si2–Br5", "group": "Br, which leaves", "length_ang": 3.988, "bond_order": 0, "charge": -0.87, "hydrogen_bonds_accepted": 1}, {"atoms": "Si2–Si1", "group": "SiH₃", "length_ang": 2.357, "bond_order": 0.95, "charge": 0.35}, {"atoms": "Si2–Si3", "group": "SiH₃", "length_ang": 2.355, "bond_order": 0.95, "charge": 0.35}, {"atoms": "Si2–Si4", "group": "SiH₃", "length_ang": 2.348, "bond_order": 0.97, "charge": 0.38}, {"atoms": "Si2–O6", "group": "OH", "length_ang": 1.671, "bond_order": 0.75, "charge": -0.92, "hydrogen_bonds_accepted": 0}]}], "barrier": {"at_25_C_kJ_per_mol": {"ωB97M-V": 19.0, "PBE0-D3(BJ)": 21.7, "r²SCAN-D4": 17.3, "LC-ωPBE-D3(BJ)": 23.1, "CCSD(T)": 20.9, "ωB97M-V in C-PCM": 21.5}, "range_over_the_methods_kJ_per_mol": 5.8, "that_range_as_percent_of_ωB97M-V's_barrier": 30, "by_ωB97M-V_it_runs": "from the separate reactants to held point 1", "its_parts_by_ωB97M-V_kJ_per_mol": {"energy_in_a_vacuum": -87.6, "the_continuum": 77.3, "zero_point_energy": 3.2, "thermal_enthalpy": 1.2, "minus_T_times_entropy": 25.0}, "the_same_rise_by_the_structures'_B3LYP-D4_kJ_per_mol": 20.5}, "rates": [{"celsius": 25, "barrier_by_ωB97M-V_kJ_per_mol": 19.0, "log10_of_the_rate_per_second_with_1_mol_per_L_of_etchant": {"ωB97M-V": 9.5, "PBE0-D3(BJ)": 9.0, "r²SCAN-D4": 9.8, "LC-ωPBE-D3(BJ)": 8.7, "CCSD(T)": 9.1, "ωB97M-V in C-PCM": 9.0}, "log10_of_the_dilute_rate_constant_from_the_separate_reactants_by_ωB97M-V_L_per_mol_s": 9.5}, {"celsius": 80, "barrier_by_ωB97M-V_kJ_per_mol": 24.1, "log10_of_the_rate_per_second_with_1_mol_per_L_of_etchant": {"ωB97M-V": 9.3, "PBE0-D3(BJ)": 8.9, "r²SCAN-D4": 9.6, "LC-ωPBE-D3(BJ)": 8.7, "CCSD(T)": 9.0, "ωB97M-V in C-PCM": 8.9}}], "net_reaction": {"about": "That bond's reaction with the neutral reagent, between separate molecules in the continuum with no explicit water, each at 1 mol/L but for water, which is pure. Against eight measured equilibria, ωB97M-V's net reactions are 28 kJ/mol (109%) too favourable for the four in which HF replaces a borate's OH, and 6 (47%) off on average for the rest.", "smiles": "O + [SiH3][Si]([SiH3])([SiH3])Br >> Br + O[Si]([SiH3])([SiH3])[SiH3]", "free_energy_at_25_C_kJ_per_mol": {"ωB97M-V": 26.5, "PBE0-D3(BJ)": 33.8, "r²SCAN-D4": 24.9, "LC-ωPBE-D3(BJ)": 29.1, "CCSD(T)": 30.1, "ωB97M-V in C-PCM": 20.0}, "energy_without_thermal_terms_by_ωB97M-V_kJ_per_mol": 43.5}, "starts_in_the_search": 10137, "doubts": ["Some of these results are doubtful; see the notes after them."], "series": ["Si–Br, with H or SiH₃ on the centre, in which what changes is the number of SiH₃ groups on the centre", "Si(SiH₃)₃–Br with each etchant"], "structures_ang": {"the separate cluster": ["Si 1.921 -0.595 1.038", "Si -0.146 0.277 0.353", "Si -1.798 -1.371 0.111", "Si 0.032 1.670 -1.526", "Br -0.856 1.632 2.076", "H 1.742 -1.371 2.292", "H 2.877 0.517 1.278", "H 2.455 -1.486 -0.024", "H -1.923 -2.139 1.376", "H -3.098 -0.729 -0.208", "H -1.415 -2.291 -0.992", "H 0.496 0.867 -2.688", "H -1.294 2.265 -1.833", "H 1.008 2.754 -1.251"], "the reactants' complex": ["Si 1.254 -1.760 0.013", "Si -0.668 -0.441 -0.248", "Si -0.338 1.678 -1.197", "Si -1.948 -0.340 1.715", "Br -1.974 -1.581 -1.769", "O 3.464 1.424 -0.774", "H 2.131 -1.177 1.059", "H 1.990 -1.856 -1.272", "H 0.826 -3.120 0.435", "H 0.374 1.555 -2.493", "H -1.671 2.295 -1.426", "H 0.442 2.532 -0.265", "H -1.189 0.390 2.764", "H -3.223 0.372 1.444", "H -2.245 -1.717 2.189", "H 2.775 1.746 -0.177"], "held point 1": ["Si -0.048 1.899 1.291", "Si 0.432 0.445 -0.485", "Si -1.486 -0.392 -1.566", "Si 2.081 -1.155 -0.013", "Br 1.480 1.812 -2.035", "O -1.547 -1.921 1.681", "H -0.678 1.168 2.418", "H -0.974 2.957 0.810", "H 1.213 2.534 1.754", "H -1.323 -1.832 -1.885", "H -2.688 -0.202 -0.715", "H -1.676 0.363 -2.833", "H 1.652 -2.086 1.059", "H 3.318 -0.450 0.413", "H 2.367 -1.925 -1.252", "H -2.123 -1.215 1.358"], "the products' complex": ["Si 1.309 -0.589 -1.544", "Si -0.017 -0.157 0.356", "Si -2.063 0.759 -0.365", "Si 1.089 1.427 1.689", "Br -0.915 -3.904 -0.675", "O -0.240 -1.512 1.308", "H 1.968 0.682 -1.960", "H 0.520 -1.083 -2.702", "H 2.377 -1.578 -1.236", "H -1.803 1.984 -1.170", "H -2.818 -0.202 -1.214", "H -2.929 1.135 0.786", "H 0.326 1.711 2.935", "H 2.448 0.957 2.074", "H 1.231 2.697 0.927", "H -0.483 -2.327 0.791"]}, "notes_on_the_results": {"doubts": ["The highest point of the climb is held point 1, and no saddle, so the barrier is only a rough one."]}, "run_times": ["search by a learned potential (OrbMol-v2) plus a model of solvation, 3 runs (14 to 16 atoms): 21 to 1,029 s each on 16 vCPUs (AMD EPYC, Intel Xeon).", "convergence of saddles, with the descents to their ends, by B3LYP-D4 in C-PCM water, in PySCF (16 atoms): 537 s on 8 vCPUs (Intel Xeon).", "relaxation of the lowest candidates by B3LYP-D4 in C-PCM water, in PySCF, 3 runs (14 to 16 atoms): 30 to 391 s each on 8 vCPUs (AMD EPYC, Intel Xeon).", "vibrations by B3LYP-D4 in C-PCM water, in PySCF, 5 runs (14 to 16 atoms): 125 to 261 s each on 16 vCPUs (AMD EPYC, Intel Xeon).", "search by a learned potential (OrbMol-v2) plus a model of solvation, 3 runs (2 to 3 atoms): 10 to 18 s each on 4 vCPUs (AMD EPYC).", "relaxation of the lowest candidates by B3LYP-D4 in C-PCM water, in PySCF, 4 runs (2 to 15 atoms): 13 to 36 s each on 4 vCPUs (AMD EPYC).", "vibrations by B3LYP-D4 in C-PCM water, in PySCF, 3 runs (2 to 3 atoms): 4 to 7 s each on 4 vCPUs (AMD EPYC).", "def2-TZVPD single points in PySCF, in four functionals in SMD water, and in ωB97M-V also in C-PCM and a vacuum, 8 runs (2 to 16 atoms): 11 to 300 s each on 4 vCPUs (AMD EPYC, Intel Xeon)."]}